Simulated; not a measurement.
{"formula": "Ti3SiN2", "space_group": "P6_3/mmc", "property": "dilute substitutional solute", "of": {"solute": "La"}, "method": {"name": "r²SCAN supercell, relaxed in a fixed cell and corrected for its strain", "program": "dft", "known_error": "In pure non-magnetic metals, plain r²SCAN missed 22 measured heats of solution by 0.13 eV on average and up to 0.5, 32 changes of volume by 0.6 Å³ and up to 3.8, with transition metals' the worst, and 18 bindings with a vacancy by 0.07 eV and up to 0.2, and all three heats at saturation were 0.3 to 0.7 eV too high; no compound was checked."}, "notes": ["One atom of La took the place of one of Ti or Si or N in a supercell of 108 atoms that repeats every 8.9 Å, and the atoms were relaxed in the fixed cell. Each of four unlike sites was calculated.", "An element's sites are numbered in the order in which the structure lists them."], "values": {"replaces": "Ti", "site": ["Ti", "4f", "1/3", "2/3", 0.1366], "heat_of_solution_from_its_element_eV": 1.96, "chemical_potential_of_the_replaced_atom_for_that_heat_from_its_element_eV": -1.54, "heat_of_solution_at_saturation_eV": 3.67, "change_of_volume_Å3_per_solute_atom": 16.7}, "structure": {"cell": {"a": 2.97, "c": 17.755}, "sites": [["Ti", "2a", 0, 0, 0], ["Ti", "4f", "1/3", "2/3", 0.1366], ["Si", "2b", 0, 0, 0.25], ["N", "4f", "1/3", "2/3", 0.569]], "relaxed_in": "r²SCAN", "starting_structure": "a calculated one from the Open Quantum Materials Database"}, "ground_state": {"method": "r²SCAN", "program": "dft", "energy_above_hull_meV_per_atom": 42, "magnetic_order": "none"}, "notes_on_the_results": {"notes": ["Its heat of solution on Ti2 is 1.96 eV, counted from double hcp La (space group P6_3/mmc). By these energies the host lies above a mixture of other phases, and so can't grow in equilibrium. The conditions that those would set stand in for its growth, and of them the one that favours the solute most is taken, with a chemical potential, counted from the element at 0 K, of −1.54 eV for Ti, in equilibrium with solid TiSi from the Materials Project and solid TiSi₂ from the Materials Project. The heat would be 2.70 eV on Si, 3.69 eV on Ti1 and 10.73 eV on N, in the growth that favours each. So those differences needn't be site preferences. The La prefers the site of Ti2 to that of Si by 1.07 eV where the host is grown poorest in Ti, and the site of Ti2 to that of Si by 0.39 eV where it is poorest in Si or N. At saturation the heat on Ti2 is 3.67 eV, with chemical potentials, counted from the elements at 0 K, of −1.36 eV for La and −1.20 eV for Ti, in equilibrium with solid TiN from the Materials Project, solid TiSi from the Materials Project, solid La₆Si₁₁ (structure by analogy) and solid Ti₅Si₃N (structure by analogy). That heat depends on how stable solid La₆Si₁₁ and solid Ti₅Si₃N really are, for which only a predicted structure was used. The higher the heat at saturation, the less dissolves. The host lies 42 meV per atom above its competing phases of other formulas, and is taken as level with them for the chemical potentials, which is a convention: setting them by the host and some of those phases could move a heat by many times that much.", "With the La on Ti2, relaxing moves the nearest atoms: 3 N by 0.05 Å outwards. The La ends 0.65 Å off the site, and as nearest neighbours has 3 N at 2.57 Å and 3 Si at 2.98 Å. By the cell's stress and the host's bulk modulus, each atom of La would swell the crystal by 16.7 Å³, or 148% of a mean atom's volume. For the fixed cell's strain, 0.11 eV has been taken off its energy there. For a large misfit, larger cells changed the heats by up to 0.2 eV in our three tests, and may change them by more. The La itself has next to no moment. The cell has a net moment of 0.50 μB. The host's largest moments, up to 0.31 μB, are on 1 Ti at 4.0 Å from the solute's site. The heat is that of this magnetic state, though a real metal may screen such moments, and the functional may overstate them.", "On Si the La would change the volume by +13.7 Å³, and has 6 Ti at 2.78 Å and 6 Si at 2.99 Å. On Ti1 it would change the volume by +19.5 Å³, and has 6 N at 2.33 Å. On N it would change the volume by +23.5 Å³, and has 6 Ti at 2.48 to 2.57 Å and 6 N at 2.87 Å.", "No site between the atoms was calculated. Each cell was relaxed again after the La had been pushed 0.3 Å off its place, so that no symmetry could hold it. That gained no more than 0.02 eV. A lower form may still have been missed. Zero-point motion and the entropy of vibrations are left out."]}, "run_times": {"this_property": ["Choice of a supercell: 1 s on 16 vCPUs (AMD EPYC).", "r²SCAN single point, 11 runs: from 7 s (12 atoms, 1,764 k-points) to 13 min (108 atoms, 196 k-points, spin-polarised) on 16 vCPUs (Intel Xeon), summing to 34 min.", "r²SCAN relaxation in a fixed cell, 13 runs (108 atoms, 18 k-points): from 35 s (5 steps) to 5.0 min (spin-polarised, 6 steps) on 16 vCPUs, summing to 30 min.", "Together these used 17 vCPU-hours.", "Its runs, timed or not, include those on the perfect crystal, but not any shared ones behind its elements' energies and its competing phases."]}}